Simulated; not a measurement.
{"formula": "Hf2Se", "space_group": "P6_3/mmc", "property": "relaxed structure and formation energy", "method": {"name": "r²SCAN", "program": "dft", "known_error": "On compounds other than oxides and halides in our tests, it missed measured formation enthalpies by 0.06 eV per atom and volumes by 1.6% on average. Its competing phases and elements may have used any of our builds. Put on one zero, their energies agreed within 0.13 meV per atom in nine of ten, but about one magnetic run in fifty ended in another state."}, "notes": ["A learned potential took the relaxation's first steps, and DFT finished it. No distortion of lower symmetry was looked for, except any that an order of spins or orbitals brings, so the crystal may be unstable against one.", "The values with spin–orbit coupling rest on a further run, with no atom moved. All the others leave it out.", "The hull is built from a list of measured and predicted phases of these elements, in the same method. Most of those were relaxed by a learned potential and then loosely by DFT, which in a few left the potential's cell as it was.", "In our tests the cohesive energies of 22 transition metals missed by 0.4 eV per atom on average, and a compound carries its elements' errors in proportion.", "The states at the Fermi level are averaged over about 0.1 eV.", "The formation energy is relative to hcp Hf and trigonal Se.", "The relaxed crystal is itself among the listed phases, one from the Materials Project."], "structure": {"cell": {"a": 3.444, "c": 12.197}, "sites": [["Hf", "4f", "1/3", "2/3", 0.094], ["Se", "2b", 0, 0, 0.25]], "relaxed_in": "r²SCAN", "before_relaxation": {"source": "a calculated one from the Materials Project", "space_group": "P6_3/mmc", "cell": {"a": 3.436, "c": 12.187}, "sites": [["Hf", "4f", "1/3", "2/3", 0.094], ["Se", "2b", 0, 0, 0.25]]}}, "values": {"formation_energy_eV_per_atom": -0.932, "energy_above_hull_meV_per_atom": 0, "cohesive_energy_eV_per_atom": 6.02, "band_gap_eV": 0.0, "states_at_fermi_level_per_eV_per_atom": 0.35, "unenhanced_sommerfeld_coefficient_mJ_per_K2_per_mol_of_atoms": 0.83, "density_g_per_cm3": 11.56, "volume_Å3_per_atom": 20.88, "magnetic_order": "none", "formation_energy_with_spin_orbit_eV_per_atom": -0.931, "band_gap_with_spin_orbit_eV": 0.0, "states_at_fermi_level_with_spin_orbit_per_eV_per_atom": 0.35, "dimensions_of_bonding": 3, "is_polar": false, "nearest_neighbours_Å": {"Hf–Se": 2.75}, "neighbours": {"Hf": "3 Se at 2.75 Å and 9 Hf (3 at 3.04 and 6 at 3.44 Å)", "Se": "6 Hf at 2.75 Å [SeHf₆ trigonal prism]"}, "lowest_mixture_of_other_formulas": [{"formula": "Hf3Se2", "space_group": "I4/mmm", "share_of_atoms": 0.833, "formation_energy_eV_per_atom": -1.067, "structure_is_by_analogy": true}, {"formula": "Hf", "share_of_atoms": 0.167}], "energy_above_that_mixture_meV_per_atom": -43}, "notes_on_the_results": {"notes": ["Through its 3 Se, Hf shares a face with 1 Hf, and corners with 12 Hf (Hf–Se–Hf 77 to 138°).", "Learned potentials relaxed some other structures of this formula and put them higher, and DFT didn't calculate them. The nearest are in space groups Pnnm and C2/m, and are estimated to lie about 95 and 110 meV per atom higher.", "No lower state came from starting with parallel spins."]}, "run_times": {"relaxation_and_ground_state": ["r²SCAN single point, 5 runs (6 atoms): from 6 s (300 k-points, light settings) to 10 s (784 k-points) on 4 vCPUs (AMD EPYC), summing to 45 s.", "r²SCAN relaxation (6 atoms, 363 k-points, 4 steps): 12 s on 4 vCPUs (AMD EPYC).", "r²SCAN single point with band energies (6 atoms, 576 k-points, bands at 180 k-points): 15 s on 4 vCPUs (AMD EPYC).", "r²SCAN single point with density of states (6 atoms, 243 k-points, 1,944-point k-mesh for the density of states): 12 s on 4 vCPUs (AMD EPYC).", "r²SCAN+SOC single point with density of states (6 atoms, 243 k-points, 1,944-point k-mesh for the density of states): 14 s on 16 vCPUs (AMD EPYC).", "Together these used 9.3 vCPU-minutes."]}}